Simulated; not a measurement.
{"formula": "Y4SnS2", "space_group": "Cmcm", "property": "orbital make-up of the electronic states", "method": {"name": "r²SCAN+rVV10, with Löwdin's projections of the states", "program": "our DFT code", "known_error": "In our tests on 61 crystals, our DFT code and VASP agreed within 0.05 eV on a centre and 1 point on a share nine times in ten, but another choice of orbitals often changes a share by 10 to 60% of itself, and typically moves a centre by 0.1 eV, or by 0.3 for an early metal's d and 0.7 for a metal's p."}, "notes": ["Our DFT code projects the states on free atoms' orbitals, made orthogonal by Löwdin's method, and our own script averages over energy, so counts and shares are approximate.", "A shell's centre is the mean energy of the middle 80% of its filled states, over all its element's atoms, and its marks are the means around their 10% and 90% points. Its count includes its share of the bonds, so a formally empty shell has one too.", "Energies are from the Fermi level, and states are counted down to −17 eV. A shell may have gaps between its marks, so its centre is a mean and needn't be a level. Weight in a distant band can pull a mark far out, and the centre too.", "Densities of states are of both spins, and are converged to about 5%, except beside narrow peaks and in dips. Those at the Fermi level are averaged over about 0.1 eV, so beside a steep edge they take in its tail.", "The rest of the states lies in shells that aren't named, such as most elements' outer s, or in no orbital, as between the atoms. Most metals' empty p shells aren't projected on, so their neighbours' counts and shares take in part of that weight.", "The d shell of Y is wide enough to take in part of the neighbours' states, so its weight in the filled states and at the Fermi level can be too high.", "These states are calculated without spin–orbit coupling, which would split Sn 5p."], "structure": {"cell": {"a": 4.082, "b": 12.821, "c": 13.264}, "sites": [["Y", "4a", 0, 0, 0], ["Y", "4c", 0, 0.4355, 0.25], ["Y", "8f", 0, 0.2663, 0.6177], ["Sn", "4c", 0, 0.1101, 0.25], ["S", "8f", 0, 0.3668, 0.0586]], "relaxed_in": "r²SCAN+rVV10", "starting_structure": "a calculated one from the Alexandria database"}, "values": {"filled_shells": {"Y 4d": {"electrons_per_atom": 2.1, "centre_eV": -2.5, "lower_mark_eV": null, "upper_mark_eV": -0.2}, "Sn 5s": {"electrons_per_atom": 1.3, "centre_eV": -7.47, "lower_mark_eV": -7.9, "upper_mark_eV": -6.1}, "Sn 5p": {"electrons_per_atom": 3.2, "centre_eV": -2.05, "lower_mark_eV": -3.0, "upper_mark_eV": -0.9}, "S 3p": {"electrons_per_atom": 4.6, "centre_eV": -5.22, "lower_mark_eV": -6.0, "upper_mark_eV": -4.5}}, "states_at_the_fermi_level_per_eV_per_atom": 0.71, "mean_states_per_eV_per_atom_in_ranges_from_the_fermi_level": {"−1.5 to 0 eV": 0.46, "−0.3 to 0 eV": 0.75, "0 to 0.3 eV": 0.48, "0 to 1.5 eV": 0.52}, "shares_at_the_fermi_level_percent": {"Y 4d": 82, "Sn 5p": 5, "S 3p": 3, "the rest": 10}, "states_at_the_fermi_level_per_eV_per_atom_of_its_element": {"Y 4d": 1.03, "Sn 5s": 0.007, "Sn 5p": 0.23, "S 3p": 0.08}}, "ground_state": {"method": "r²SCAN+rVV10", "program": "our DFT code", "energy_above_hull_meV_per_atom": 27, "magnetic_order": "none"}, "notes_on_the_results": {"notes": ["Part of Y 4d lies far down, among the s bands, which pull its lower mark down to −8.2 eV, so that isn't given as a value.", "Within 1.5 eV of the Fermi level the density of states, per eV and atom and averaged over about 0.1 eV, is highest (0.80) at −0.10 eV. It stays above half of that from −0.97 to +0.23 eV. Within 1.5 eV of the Fermi level it is lowest (0.100) at the lower end of that range."]}, "run_times": {"this_property": ["Our DFT code, r²SCAN+rVV10 single point with density of states (14 atoms, 243 k-points, 1,445-point k-mesh for the density of states): 55 s on 16 vCPUs (AMD EPYC)."]}}